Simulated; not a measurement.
{"fragment": "Ru(acac)", "formula": "RuC5H7O2", "abbreviations": {"acac": "acetylacetonate, C5H7O2"}, "face": "Ru(0001)", "about": "Part of a network of reactions for the thermal atomic layer deposition of Ru on itself. The slab was cut from the crystal at rev-vdW-DF2's lattice (a = 2.711, c = 4.276 Å), and is 6.4 Å thick, with its lowest 50% of atoms held. In rev-vdW-DF2's tests of this slab with Cl, CO and an adatom, a finer k-mesh than the energies' moved an energy of adsorption by up to 0.01 eV (0.5%), a wider cell (where the site was the same) by 0.01 eV (0.6%), and more held layers by 0.07 eV (3.3%), where the percentages are of those energies' mean size.", "method": "Plane-wave PAW DFT. rev-vdW-DF2 made the structures and vibrations, from starts that learned potentials proposed, and r²SCAN+rVV10, optB88-vdW and RPBE are single points on those structures. optB88-vdW is close kin to rev-vdW-DF2, so their agreement shows little, and RPBE has no dispersion, so it binds large fragments too weakly. A star marks what is adsorbed. Each fragment is alone in its cell on a clean face, where a film that grows is crowded and rough. Energies are electronic, with no zero-point energy unless they say so. The slab is Ru64, with its lowest 32 atoms held, in a cell of 1.02 nm² by 27.5 Å, with a dipole correction. Its k-mesh is 2×2 shifted for structures and 3×3 shifted for energies, which are extrapolated from a Gaussian smearing of 0.2 eV. Each energy had a search for lower electronic states. rev-vdW-DF2's also tested for a magnet, and the other methods have spin only where it found one. Free molecules and solids were relaxed in rev-vdW-DF2 too, in cells and meshes of their own, and each method has one cutoff for them and the slab. Atoms count as bonded within 1.22 times the sum of their covalent radii plus 0.1 Å, and hollows of different stacking aren't told apart. Wavenumbers are with the slab held still, so by the reduced mass the stretch of a bond to one of its atoms is too low, by up to about half where that atom is much the lighter.", "search": "The learned potential PET-MAD relaxed 64 starts, which were made by docking it at random sites. It then tried 32 changes to the lowest. Another learned potential relaxed 96 more starts. DFT relaxed 5 of the proposed structures.", "known_errors": ["Against 9 binding energies of H, O and small molecules on Ru, Rh and Ir, derived from measurements, the mean absolute error was 0.33 eV (29% of the mean size) in rev-vdW-DF2, 0.49 (43%) in r²SCAN+rVV10, 0.33 (29%) in optB88-vdW and 0.29 (25%) in RPBE. In rev-vdW-DF2, all of them were too strong. RPBE's error is mostly that of NH₃ and two alkanes, which it binds too weakly or not at all. In rev-vdW-DF2, 7 differences between them of over 0.2 eV (0.61 on average) were 25% off, and 100% had the right sign. So rev-vdW-DF2 missed our pass mark (0.2 eV and 25%, with differences under 50% off and 85% right in sign). Trends between faces are barely tested. No measured case had a halogen, a precursor or a large ligand, or was on Mo or a compound.", "In all 26 whole reactions that were checked against tabulated enthalpies (of metal halides, carbonyls and RuO₄), all four methods put the way from the gaseous precursor to the film too far uphill, by a mean 1.6 to 1.9 eV a molecule (47% to 57% of the mean size). Their spread doesn't show this error, and how it's shared among the steps is unknown.", "A random 75 early fragments were searched again, about three times as hard and from another seed. In rev-vdW-DF2 that found a state over 0.1 eV lower (3% of a mean formation energy) in 6 of them, by at most 0.8 eV. The larger ones among them had had about 50 to 65 starts on PET-MAD, where later ones have 112."], "first_starts_that_became_something_else_on_PET-MAD": {"Ru* + acac*": 4, "Ru(CH3C(O)CC(CH3)O)* + H*": 1, "Ru(CH3C(CH)O)(CH3CO)*": 1, "Ru(CH3CO)2(CH)*": 1}, "formation_energy_eV": {"reaction": "Ru(solid) + 5 CH4(g) + 2 H2O(g) → Ru(acac)* + 8.5 H2(g)", "rev-vdW-DF2": 5.11, "r²SCAN+rVV10": 5.57, "optB88-vdW": 4.82, "RPBE": 6.8, "range": "1.98 eV, 36% of their mean size (0.75 eV without RPBE)", "signs": "agree"}, "in_rev-vdW-DF2": {"bonded": "Ru to 3 Ru; O to 1 Ru", "bonds_to_the_slab_Å": {"Ru1–Ru(s)": [2.38, 2.38, 2.43], "O15–Ru(s)": [2.2]}, "own_bonds_Å": {"C2–C6": 1.5, "Ru1–O7": 2.0, "C6–O7": 1.29, "C6–C8": 1.4, "C8–C10": 1.41, "C10–C11": 1.5, "C10–O15": 1.28}, "bader_charge_e": -0.19, "bader_charges_e": {"Ru1": 0.39, "C2": 0.03, "C6": 0.72, "O7": -1.1, "C8": -0.04, "C10": 0.74, "C11": 0.0, "O15": -1.12}, "work_function_eV": {"clean": 5.3, "with_it": 4.04}, "d_band_centre_of_the_bonded_atoms_when_clean_eV": -1.46, "largest_move_of_a_slab_atom_Å": 0.14, "wavenumbers_cm-1": "10i 37 53 97 107 115 138 145 153 161 179 201 242 280 393 437 526 548 629 648 777 918 934 995 1001 1014 1014 1189 1243 1327 1348 1351 1397 1403 1419 1433 1490 1518 2888 2927 2956 3011 3039 3055 3110", "poses_and_their_eV_above_it_on_the_structures_mesh": [["Ru to 3 Ru; O to 1 Ru", 0.0], ["Ru to 3 Ru; O to 1 Ru", 0.02], ["Ru to 3 Ru; C to 1 Ru (×2); O to 1 Ru", 0.04], ["Ru to 3 Ru; H to 1 Ru; O to 1 Ru; C to 1 Ru", 0.04]], "structure_Å": "Ru1 0.00 0.00 1.74; C2 0.27 0.02 6.06; H3 0.15 -1.07 6.15; H4 -0.72 0.47 6.21; H5 0.95 0.37 6.84; C6 0.76 0.35 4.68; O7 -0.03 -0.06 3.74; C8 1.97 1.03 4.52; H9 2.50 1.29 5.44; C10 2.60 1.42 3.32; C11 3.90 2.15 3.36; H12 4.66 1.57 2.80; H13 4.26 2.32 4.38; H14 3.81 3.12 2.83; O15 2.08 1.18 2.17; Ru(s) -1.53 -0.89 0.08; Ru(s) 1.37 -0.92 0.03; Ru(s) -0.10 1.64 0.02; Ru(s) 2.63 1.52 0.06"}, "run_times": ["a search for a fragment's poses with the learned potential PET-MAD (79 atoms): 396 s on 16 vCPUs (Intel Xeon).", "relaxations with a learned potential, and not DFT (79 atoms): 24 s on one shared H100.", "rev-vdW-DF2 relaxation of a slab, 6 runs (64 to 79 atoms): 29 to 274 s each on 16 vCPUs (AMD EPYC).", "rev-vdW-DF2 single point on a slab, with a search for lower electronic states, 3 runs (64 to 79 atoms): 17 to 258 s each on 16 vCPUs (AMD EPYC).", "r²SCAN+rVV10 single point on a slab, with a search for lower electronic states, 2 runs (64 to 79 atoms): 129 to 195 s each on 16 vCPUs (AMD EPYC).", "optB88-vdW single point on a slab, with a search for lower electronic states, 2 runs (64 to 79 atoms): 38 to 46 s each on 16 vCPUs (AMD EPYC).", "RPBE single point on a slab, with a search for lower electronic states, 2 runs (64 to 79 atoms): 31 to 43 s each on 16 vCPUs (AMD EPYC).", "rev-vdW-DF2 force constants of an adsorbate by finite differences in the DFT code, 3 runs (79 atoms): 404 to 447 s each on 16 vCPUs (AMD EPYC)."]}